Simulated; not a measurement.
{"formula": "Ca3Fe2(SeO3)6", "space_group": "R-3c", "property": "Bader charges", "method": {"name": "r²SCAN+U (U = 2.5 eV on Fe), with Bader's analysis of the density", "program": "our DFT code", "known_error": "In our tests on over 100 crystals, our DFT code's and VASP's mean charges of an element differed by 0.01 e in the median, and by about 0.3 e at most, in perchlorates, where our DFT code's match a calculation with all the electrons."}, "notes": ["A Bader charge is not an oxidation state: in a salt it's usually smaller, and in an alloy it also counts how the atoms share the space.", "Our own script averages the atoms' charges, and gives any maximum of the density on a bond between two like atoms of a non-metal or metalloid to those atoms.", "The remaining notes are on the crystal's structure and ground state.", "In our tests on oxides, the gap in r²SCAN with a U missed measured ones by 0.5 eV on average, and was about as often too wide as too narrow.", "r²SCAN+U can choose the wrong magnetic order, or give one to a crystal that really has none."], "structure": {"cell": {"a": 8.537, "c": 39.223}, "sites": [["Ca", "18e", 0.4104, 0, 0.25], ["Fe", "6a", 0, 0, 0.25], ["Fe", "6b", 0, 0, 0], ["Se", "36f", 0.0106, 0.2967, 0.803], ["O", "36f", 0.0612, 0.2295, 0.3913], ["O", "36f", 0.0624, 0.2102, 0.0313], ["O", "36f", 0.0968, 0.221, 0.2192]], "relaxed_in": "r²SCAN+U (U = 2.5 eV on Fe)", "starting_structure": "a calculated one from the Materials Project"}, "values": {"mean_charges_e": {"Ca": 1.68, "Fe": 1.99, "Se": 2.05, "O": -1.18}, "mean_basin_volumes_Å3": {"Ca": 12.1, "Fe": 7.6, "Se": 15.8, "O": 14.6}}, "ground_state": {"method": "r²SCAN+U", "program": "our DFT code", "energy_above_hull_meV_per_atom": 0, "magnetic_order": "ferrimagnetic"}, "notes_on_the_results": {"notes": ["The remaining notes are on the crystal's structure and ground state.", "Its opposed Fe moments are equal, as in an antiferromagnet, and it counts as ferrimagnetic only because no symmetry relates their sites."]}, "run_times": {"this_property": ["Our DFT code, r²SCAN+U single point with Bader charges (58 atoms, 64 k-points, spin-polarised): 1.9 min on 16 vCPUs (AMD EPYC)."]}}